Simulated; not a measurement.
{"material": "W(110) on LaScO₃(100) (orthorhombic perovskite structure)", "family": "metal films on oxides and halides", "design": {"metal": "W(110)", "substrate": "LaScO3(100)"}, "interface": "W(110) on LaScO₃(100) (orthorhombic perovskite structure)", "metal_structure": "bcc", "model": "A clean film on a clean face, at 0 K. It is strained to a common cell with at least six of its atoms to a layer, and never to a smaller one or a multiple of that, even where the two lattices match, so it usually meets the face at many different sites. The work of adhesion is the work to part them, or twice the metal's surface energy if that is less. The contact angle follows from it by the Young–Dupré equation.", "method": "r²SCAN+rVV10 with PAW at 450 eV, in the DFT code. The learned potential PET-MAD searched for the face's reconstruction and the film's placing, and DFT relaxed the lowest that it found, with the ceramic's lower half held and the film's outer layers rigid. There is no dipole correction. Each material's crystal and surface energy, and an insulator's band edges, were calculated once beforehand, and aren't among this design's timed runs.", "check_against_measurements": {"summary": "The work of adhesion was compared with published wetting, mostly read at second hand (Harding 1970, Ogino 1973, Li 1992, Gladkikh 2015, and others). Nearly all is of liquid drops, whose works were divided by 0.78, the median ratio of the liquids' measured tensions to the calculated surface energies. On 46 pairs, changes were 0.73 J/m² off, against 0.84 for predicting none, but changes of substrate alone were no better than predicting none, and Fe, Co and Ni on silica came out about 1 J/m² too low. So the least change is supported only for a change of metal. A single contact angle, fitted to all pairs, does better, at 0.60. Pairs that reacted in the laboratory were left out, though some are allowed here, such as Ti on MgO. The angle was not scored, and the height and the barrier are unchecked. Three pairs that were found later, on Y₂O₃ and BaTiO₃, were missed by 0.4 to 0.6 J/m², and leave those figures nearly as they are. Only 16 of the listed crystals were compared, so the rest are unchecked, as are films of Sb, Bi and compounds.", "properties": {"work of adhesion": {"bar": "missed, with an error in a change of 0.73 J/m² where at most 0.45 was allowed, and 73% of signs right where 80% were needed", "least_change_taken_as_resolved": "0.8 J/m²"}}, "failed": {"a work of adhesion's change between two substrates": "an error in a change of 0.68 J/m², against a bar of 0.45 and 0.60 for predicting no change"}}, "known_limit": "The work to part is the strained film's, while the metal's surface energy is the unstrained one. The contact angle, the cap on the work of adhesion and any interface energy therefore mix the two, and may be biased where the strain changes the film's area by over 5%, as it does in this cell. The size of that bias wasn't calculated.", "work_of_adhesion_J_per_m2": 2.05, "work_to_part_J_per_m2": 2.05, "work_to_part_before_sides_relax_J_per_m2": 3.01, "work_to_part_by_PET_MAD_J_per_m2": 1.62, "given_back_as_sides_relax_J_per_m2": {"film": 0.22, "ceramic": 0.74}, "contact_angle_degrees": 118, "metal_surface_energy_J_per_m2": 3.91, "ceramic_surface_energy_mean_of_both_faces_J_per_m2": 1.45, "first_layer_above_highest_ceramic_atom_angstrom": 1.61, "first_layer_to_nearest_ceramic_atom": {"W–O": {"least_angstrom": 2.12, "mean_angstrom": 2.37, "film_atoms": 6, "film_atoms_near_the_least": 5, "near_means_within_angstrom": 0.35}, "W–La": {"least_angstrom": 3.12, "mean_angstrom": 3.47, "film_atoms": 6, "film_atoms_near_the_least": 4, "near_means_within_angstrom": 0.35}, "W–Sc": {"least_angstrom": 2.88, "mean_angstrom": 3.36, "film_atoms": 6, "film_atoms_near_the_least": 3, "near_means_within_angstrom": 0.35}}, "in_the_top_angstrom_of_a_cell_of_the_bare_face": "4 O, 1 La and 2 Sc", "area_angstrom2": 45.7, "film_principal_strains": [0.0424, 0.0346], "angle_as_laid_between_film_shortest_in_plane_bond_and_face_shortest_repeat_degrees": 0.0, "k_mesh": [5, 3, 1], "electron_barrier_with_HSE06_edges_eV": 1.58, "ceramic_HSE06_gap_on_its_mesh_eV": 5.86, "barrier_range_over_the_middle_atoms_eV": 0.27, "barrier_definition": "The bulk's HSE06 conduction edge, lined up on the electrostatic potential at the slab's middle atoms, less the slab's r²SCAN+rVV10 Fermi level. The range is the span of those atoms' line-ups. That span is between single sites of a thin, relaxed slab, and isn't the mean's error. In 173 test designs the innermost atoms alone moved the mean by at most about 0.25 eV.", "bulk_HSE06_and_r2SCAN_edges_seconds_on_16_CPUs": 309, "crystals": ["LaScO₃ is indexed in Pnma, with a = 5.776 Å, b = 8.071 Å, c = 5.665 Å, as DFT relaxed it. It started from the Crystallography Open Database's entry 1532823, which PET-MAD relaxed first."], "structure_relaxed_by_PET_MAD": {"cell_angstrom": [[0.0, 5.665, 0.0], [-8.071, 0.0, 0.0], [0.0, 0.0, 29.921]], "elements": ["O", "O", "La", "O", "Sc", "Sc", "O", "La", "O", "O", "O", "O", "La", "O", "Sc", "Sc", "O", "La", "O", "O", "O", "O", "La", "O", "Sc", "Sc", "O", "La", "O", "O", "O", "O", "La", "O", "Sc", "Sc", "O", "La", "O", "O", "W", "W", "W", "W", "W", "W", "W", "W", "W", "W", "W", "W", "W", "W", "W", "W", "W", "W", "W", "W", "W", "W", "W", "W"], "positions_angstrom": [[-4.155, 0.891, 5.501], [-7.952, 0.891, 5.5], [-2.018, 0.109, 6.211], [-6.054, 3.338, 6.114], [-7.97, 2.668, 6.434], [-4.138, 2.668, 6.433], [-2.018, 2.457, 6.499], [-6.055, 5.635, 6.536], [-3.653, 4.466, 7.526], [-0.382, 4.466, 7.526], [-4.447, 1.719, 8.154], [-7.659, 1.718, 8.153], [-2.019, 2.933, 8.971], [-6.054, 5.099, 9.076], [-8.049, 5.636, 9.234], [-4.059, 5.636, 9.233], [-2.018, 0.529, 9.326], [-6.054, 2.774, 9.602], [-3.618, 3.99, 10.446], [-0.418, 3.99, 10.446], [-4.427, 1.143, 11.003], [-7.693, 1.139, 11.001], [-2.0, 5.59, 11.838], [-6.051, 3.296, 12.113], [-0.056, 2.821, 12.164], [-3.981, 2.822, 12.153], [-2.02, 2.256, 12.305], [-6.073, 0.022, 12.316], [-3.532, 4.51, 13.393], [-0.448, 4.505, 13.377], [-4.235, 1.747, 13.966], [-7.868, 1.722, 13.954], [-2.032, 2.878, 14.787], [-6.039, 5.297, 14.607], [0.02, 5.693, 15.134], [-3.999, 5.713, 15.074], [-1.973, 0.46, 15.548], [-6.074, 2.956, 14.992], [-4.052, 3.891, 16.264], [-0.257, 3.876, 16.23], [-7.137, 4.377, 17.894], [-7.021, 7.053, 17.941], [-9.845, 6.378, 17.673], [-12.535, 5.202, 17.893], [-9.661, 3.249, 17.916], [-12.543, 8.03, 17.819], [-5.77, 3.354, 20.016], [-5.772, 6.187, 20.054], [-8.49, 5.268, 19.988], [-11.132, 4.311, 19.965], [-8.465, 8.073, 20.01], [-11.174, 7.134, 19.984], [-7.118, 4.296, 22.185], [-7.118, 7.128, 22.185], [-9.809, 6.184, 22.185], [-12.499, 5.24, 22.185], [-9.809, 3.351, 22.185], [-12.499, 8.072, 22.185], [-5.773, 3.351, 24.421], [-5.773, 6.184, 24.421], [-8.463, 5.24, 24.421], [-11.154, 4.295, 24.421], [-8.463, 8.072, 24.421], [-11.154, 7.128, 24.421]]}, "structure_relaxed_by_DFT": {"cell_angstrom": [[0.0, 5.665, 0.0], [-8.071, 0.0, 0.0], [0.0, 0.0, 29.921]], "elements": ["O", "O", "La", "O", "Sc", "Sc", "O", "La", "O", "O", "O", "O", "La", "O", "Sc", "Sc", "O", "La", "O", "O", "O", "O", "La", "O", "Sc", "Sc", "O", "La", "O", "O", "O", "O", "La", "O", "Sc", "Sc", "O", "La", "O", "O", "W", "W", "W", "W", "W", "W", "W", "W", "W", "W", "W", "W", "W", "W", "W", "W", "W", "W", "W", "W", "W", "W", "W", "W"], "positions_angstrom": [[-4.155, 0.891, 5.501], [-7.952, 0.891, 5.5], [-2.018, 0.109, 6.211], [-6.054, 3.338, 6.114], [-7.97, 2.668, 6.434], [-4.138, 2.668, 6.433], [-2.018, 2.457, 6.499], [-6.055, 5.635, 6.536], [-3.653, 4.466, 7.526], [-0.382, 4.466, 7.526], [-4.447, 1.719, 8.154], [-7.659, 1.718, 8.153], [-2.019, 2.933, 8.971], [-6.054, 5.099, 9.076], [-8.049, 5.636, 9.234], [-4.059, 5.636, 9.233], [-2.018, 0.529, 9.326], [-6.054, 2.774, 9.602], [-3.618, 3.99, 10.446], [-0.418, 3.99, 10.446], [-4.437, 1.141, 10.982], [-7.689, 1.14, 10.976], [-2.001, 5.586, 11.856], [-6.057, 3.294, 12.082], [-0.063, 2.814, 12.168], [-3.987, 2.811, 12.16], [-2.027, 2.251, 12.257], [-6.076, 0.026, 12.332], [-3.557, 4.497, 13.365], [-0.446, 4.491, 13.36], [-4.268, 1.713, 13.935], [-7.862, 1.686, 13.907], [-2.043, 2.858, 14.824], [-6.05, 5.262, 14.605], [0.015, 5.67, 15.119], [-4.003, 5.672, 15.04], [-1.985, 0.416, 15.487], [-6.109, 2.931, 15.012], [-4.076, 3.875, 16.222], [-0.254, 3.863, 16.19], [-7.136, 4.354, 17.881], [-7.038, 7.036, 17.896], [-9.802, 6.338, 17.657], [-12.533, 5.244, 17.851], [-9.664, 3.248, 17.891], [-12.535, 8.042, 17.806], [-5.734, 3.355, 19.969], [-5.753, 6.188, 19.995], [-8.468, 5.251, 19.948], [-11.131, 4.31, 19.923], [-8.44, 8.061, 19.962], [-11.148, 7.133, 19.93], [-7.1, 4.297, 22.136], [-7.1, 7.129, 22.136], [-9.79, 6.185, 22.136], [-12.481, 5.241, 22.136], [-9.79, 3.353, 22.136], [-12.481, 8.073, 22.136], [-5.754, 3.352, 24.371], [-5.754, 6.185, 24.371], [-8.445, 5.241, 24.371], [-11.135, 4.297, 24.371], [-8.445, 8.073, 24.371], [-11.135, 7.129, 24.371]]}, "notes_on_the_results": {"warnings": ["The ceramic's top, from which the height is taken, is at its highest O, and 0.30 Å above the bare face's. Of the atoms in its outer 1 Å, 3 of 3 O have risen by 0.18 to 0.30 Å, 1 of 2 Sc has risen by 0.13 Å and 1 of 1 La has sunk by 0.20 Å. The rest have kept their heights within 0.1 Å."]}, "run_times": ["search of a film's placings with PET-MAD (64 atoms): 57 s on 16 vCPUs (AMD EPYC).", "r²SCAN+rVV10 relaxation of a slab, 5 runs (24 to 64 atoms): 53 to 258 s each on 16 vCPUs (AMD EPYC, Intel Xeon).", "r²SCAN+rVV10 levels of a slab (64 atoms): 36 s on 16 vCPUs (AMD EPYC)."]}